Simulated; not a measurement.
{"material": "P6₃/mmc CrSb(10-10) on Fm-3m LaMg₃(100)", "family": "joints between two conductors", "design": {"substrate": "LaMg3", "film": "CrSb", "fit": 1}, "method": "One abrupt interface between two stoichiometric slabs in vacuum, at 0 K, with the film strained to the substrate. Indices are on the axes of each space group's standard setting. Each crystal was relaxed beforehand in r²SCAN+rVV10 in VASP. The learned potential PET-MAD ranked its faces and endings, and with D3 chose the arrangement, and but for magnetic metals and some other magnets set the film's thinning and inner displacements and each slab's far face, which DFT holds as they are. r²SCAN+rVV10 in our DFT code (PAW, 480 eV, dipole correction) relaxed up to 6 Å on each side of the interface, and the same atoms of each slab alone, for up to three pairs of endings. The values are those of the pair with the highest work of separation less the cost of its two cuts, which is the potential's less what the bare slabs gain in DFT.", "check_against_measurements": {"summary": "The works were compared with published values for 30 pairs. The 6 pairs of solid elements, whose values rest on estimated surface energies, were 0.27 J/m² off (root mean square), but the 24 of a metal on a carbide, nitride or boride, mostly measured as liquid drops and then raised by 28% (the median by which the solid metals' calculated surface energies exceed their liquids' measured surface tensions), were 1.3 J/m² too high on average, and their differences hardly beat predicting none (1.15 against 1.26 J/m²). The work functions of 41 faces, nearly all of elements, were 0.31 eV off, and 0.11 eV too low on average. Works between other compounds, and the distance, are unchecked. About a fifth of the library was added after this comparison: most of its magnets, ordered alloys and semimetals, every crystal of over 24 atoms, and those with Pr, Nd or a noble gas.", "properties": {"work of separation": {"bar": "missed, with an error in a change of 1.18 J/m², against a bar of 0.45 and 1.44 for predicting no change", "least_change_taken_as_resolved": "1.45 J/m²"}, "contact potential": {"bar": "missed, with an error in a change of 0.41 eV, against a bar of 0.30 and 0.82 for predicting no change", "least_change_taken_as_resolved": "0.45 eV"}}}, "warnings": ["r²SCAN often makes a magnetic metal's moments too large, as it may CrSb's.", "Nothing tests how far the two crystals would react in time, or whether this interface could be grown. Other faces, endings or oxygen contents can give very different values."], "substrate": {"formula": "LaMg3", "space_group": "Fm-3m", "lattice_lengths_A": [7.47, 7.47, 7.47], "face": "(100)", "cells_in_the_ending": 1, "outer_planes_before_relaxing": "LaMg, Mg₂ at 1.9 Å", "on_the_relaxed_bare_face": "each element's outermost atom lies at a depth of 0.0 Å for La and 0.2 Å for Mg", "bare_work_function_eV": 3.17}, "film": {"formula": "CrSb", "space_group": "P6_3/mmc", "lattice_lengths_A": [4.161, 4.161, 5.501], "face": "(10-10)", "cells_in_the_ending": 1, "outer_planes_before_relaxing": "Sb, Cr₂ at 1.2 Å, Sb at 2.4 Å", "on_the_relaxed_bare_face": "each element's outermost atom lies at a depth of 0.0 Å for Sb and 1.3 Å for Cr", "space_group_note": "The group is that without the spins. The cell was relaxed in a magnetic order of lower symmetry.", "note": "The lattice lengths are the unstrained crystal's, and the bare levels the strained film's.", "bare_work_function_eV": 5.16}, "fit": "4 cells of CrSb(10-10) on 3 of LaMg₃(100), with [0001] along [011], in 83.7 Å² and 112 atoms; the film is strained by −4.0% and −4.8% in the plane and +4.8% along its normal", "values": {"work_of_separation_J_per_m2": 2.3, "shortest_distance_across_A": 2.7, "contact_potential_eV": 1.98}, "standard_errors": {"work_of_separation_J_per_m2": 0.02, "contact_potential_eV": 0.1, "shortest_distance_across_A": 0.05}, "definitions": {"work_of_separation_J_per_m2": "The energy to part the interface into two relaxed slabs, with the film still strained.", "shortest_distance_across_A": "The shortest distance between an atom of the substrate and one of the film.", "contact_potential_eV": "The film's work function less the substrate's, on the bare faces that join.", "standard_errors": "Rough allowances for tied endings, a field in a slab, charge in r²SCAN's bands or a semimetal's gap on the k-mesh. They aren't statistical, and leave out the method's own error."}, "search": ["the learned potential PET-MAD, with D3's dispersion, relaxed 32 placings of 2 pairs of endings, and has a work of separation of 2.35 J/m² for this one", "LaMg₃ ends, before relaxing and in one cell of its face, in LaMg, Mg₂ at 1.9 Å", "CrSb ends, before relaxing and in one cell of its face, in Sb, Cr₂ at 1.2 Å, Sb at 2.4 Å", "the potential has no spin, and was given V in place of Cr", "in the search, magnetic CrSb kept its bulk's structure throughout"], "other_endings": ["in the same DFT with LaMg₃ ending in Mg₂, LaMg at 1.9 Å, which ranks 0.05 J/m² behind: contact potential +1.79 eV and work of separation 2.25 J/m², with a bare work function of 3.37 eV for LaMg₃ and Sb–Mg nearest across (its joined cell's furthest atom, of Mg, moved 2.87 Å; less sure, for a rearranged joined cell)", "another pair of endings ties with the first, in this ranking or in the potential's alone, so its values could have come first"], "bonding": "shortest distance across 2.70 Å (Sb–Mg, the film's atom first); contacts within 1.17 times their covalent radii and 0.7 Å of both atoms' shortest: Sb–Mg 4.8 per nm² at 2.70–3.16 Å, Sb–La 7.2 per nm² at 3.14–3.38 Å, Cr–La 7.2 per nm² at 3.22–3.78 Å", "magnetism": ["bulk CrSb is antiferromagnetic, with 3.4 µB on Cr, which came lowest from 6 collinear starts in VASP's r²SCAN before it was relaxed, by 107 meV for each magnetic atom; longer and non-collinear orders weren't tried, and the real crystal's may differ", "in our DFT code's spheres, which differ from VASP's, its magnetic atoms nearest the interface have 3.1 to 3.3 µB on Cr, against 3.2 µB on Cr at the bare face; inside the slab they have 3.0 µB on Cr", "CrSb's cells are counted as magnetic ones, and its slab's moments needn't cancel", "with spins started as in the bulk, the joined cell has 0.0 µB, and its parts 0.0"], "moments_of_the_structures_atoms_bohr_magnetons": [0.0, 0.0, 0.0, -0.0, -0.0, 0.0, -0.0, 0.0, 0.0, -0.0, 0.0, -0.0, 0.0, -0.0, 0.0, -0.0, 0.0, 0.0, 0.0, -0.0, -0.0, 0.0, -0.0, 0.0, 0.0, -0.0, 0.0, 0.0, 0.0, -0.0, -0.0, -0.0, 0.0, -0.0, -0.0, -0.0, -0.0, 0.0, -0.0, -0.0, 0.0, -0.0, -0.0, -0.0, 0.0, -0.0, -0.0, 0.0, -0.0, 3.24, -3.24, 0.0, -0.0, 3.04, -3.04, 0.0, -0.0, 2.93, -2.93, 0.0, 0.0, 3.18, -3.18, 0.0, -0.0, 3.24, -3.24, 0.0, -0.0, 3.04, -3.04, 0.0, -0.0, 2.96, -2.96, 0.0, -0.0, 3.11, -3.11, -0.0, -0.0, 3.24, -3.24, 0.0, -0.0, 3.04, -3.04, 0.0, -0.0, 3.01, -3.01, 0.0, 0.0, 3.28, -3.28, -0.0, -0.0, 3.24, -3.24, 0.0, -0.0, 3.04, -3.04, 0.0, -0.0, 2.98, -2.98, 0.0, -0.0, 3.28, -3.28, -0.0], "structure": {"cell_A": [[5.282, 0.0, 0.0], [0.0, 15.845, 0.0], [0.0, 0.0, 43.2]], "symbols": "Mg Mg La Mg Mg Mg La Mg Mg Mg La Mg Mg Mg La Mg Mg Mg La Mg Mg Mg La Mg Mg Mg La Mg Mg Mg La Mg Mg Mg La Mg Mg Mg La Mg Mg Mg La Mg Mg Mg La Mg Sb Cr Cr Sb Sb Cr Cr Sb Sb Cr Cr Sb Sb Cr Cr Sb Sb Cr Cr Sb Sb Cr Cr Sb Sb Cr Cr Sb Sb Cr Cr Sb Sb Cr Cr Sb Sb Cr Cr Sb Sb Cr Cr Sb Sb Cr Cr Sb Sb Cr Cr Sb Sb Cr Cr Sb Sb Cr Cr Sb Sb Cr Cr Sb", "substrate_atoms": 48, "positions_from_the_learned_potential_A": [[2.64, 15.84, 7.11], [5.28, 2.64, 7.11], [2.64, 2.64, 9.08], [0.0, 15.84, 9.05], [0.0, 2.64, 10.92], [2.65, 0.0, 10.92], [0.0, 0.0, 12.74], [2.64, 2.64, 12.74], [2.64, 0.0, 14.6], [0.0, 2.64, 14.6], [2.64, 2.68, 16.41], [5.28, 0.01, 16.39], [5.28, 2.6, 18.3], [2.63, 0.04, 18.26], [5.26, 0.07, 20.81], [2.64, 2.79, 19.81], [2.64, 5.28, 7.11], [5.28, 7.92, 7.11], [2.64, 7.92, 9.08], [0.0, 5.28, 9.05], [0.0, 7.92, 10.92], [2.65, 5.28, 10.92], [0.0, 5.28, 12.74], [2.64, 7.92, 12.74], [2.64, 5.28, 14.6], [0.0, 7.92, 14.6], [2.64, 7.9, 16.43], [5.28, 5.29, 16.45], [5.28, 7.96, 18.35], [2.63, 5.31, 18.27], [5.27, 5.33, 20.6], [2.64, 7.78, 20.02], [2.64, 10.56, 7.11], [5.28, 13.2, 7.11], [2.64, 13.2, 9.08], [0.0, 10.56, 9.05], [0.0, 13.2, 10.92], [2.65, 10.57, 10.92], [0.0, 10.56, 12.74], [2.64, 13.2, 12.74], [2.64, 10.56, 14.6], [0.0, 13.2, 14.6], [2.64, 13.19, 16.37], [5.28, 10.54, 16.43], [0.0, 13.23, 18.2], [2.63, 10.49, 18.31], [5.27, 10.5, 20.74], [2.65, 13.18, 19.56], [5.26, 11.45, 36.09], [3.94, 13.43, 34.83], [1.3, 13.43, 34.83], [2.62, 15.41, 33.57], [5.26, 13.43, 32.32], [3.94, 15.41, 31.06], [1.3, 15.41, 31.06], [2.62, 13.43, 29.8], [5.26, 11.45, 28.54], [3.94, 13.43, 27.28], [1.3, 13.43, 27.28], [2.62, 15.41, 26.02], [5.26, 13.43, 24.76], [3.94, 11.45, 23.5], [1.3, 11.45, 23.5], [2.62, 13.43, 22.24], [5.26, 15.41, 36.09], [3.94, 1.55, 34.83], [1.3, 1.55, 34.83], [2.62, 3.53, 33.57], [5.26, 1.55, 32.32], [3.94, 3.53, 31.06], [1.3, 3.53, 31.06], [2.62, 1.55, 29.8], [5.26, 15.41, 28.54], [3.94, 1.55, 27.28], [1.3, 1.55, 27.28], [2.62, 3.53, 26.02], [5.26, 1.55, 24.76], [3.94, 15.41, 23.5], [1.3, 15.41, 23.5], [2.62, 1.55, 22.24], [5.26, 3.53, 36.09], [3.94, 5.51, 34.83], [1.3, 5.51, 34.83], [2.62, 7.49, 33.57], [5.26, 5.51, 32.32], [3.94, 7.49, 31.06], [1.3, 7.49, 31.06], [2.62, 5.51, 29.8], [5.26, 3.53, 28.54], [3.94, 5.51, 27.28], [1.3, 5.51, 27.28], [2.62, 7.49, 26.02], [5.26, 5.51, 24.76], [3.94, 3.53, 23.5], [1.3, 3.53, 23.5], [2.62, 5.51, 22.24], [5.26, 7.49, 36.09], [3.94, 9.47, 34.83], [1.3, 9.47, 34.83], [2.62, 11.45, 33.57], [5.26, 9.47, 32.32], [3.94, 11.45, 31.06], [1.3, 11.45, 31.06], [2.62, 9.47, 29.8], [5.26, 7.49, 28.54], [3.94, 9.47, 27.28], [1.3, 9.47, 27.28], [2.62, 11.45, 26.02], [5.26, 9.47, 24.76], [3.94, 7.49, 23.5], [1.3, 7.49, 23.5], [2.62, 9.47, 22.24]], "relaxed_positions_A": [[2.64, 15.84, 7.11], [5.28, 2.64, 7.11], [2.64, 2.64, 9.08], [0.0, 15.84, 9.05], [0.0, 2.64, 10.92], [2.65, 0.0, 10.92], [0.0, 0.0, 12.74], [2.64, 2.64, 12.74], [2.64, 0.0, 14.6], [0.0, 2.64, 14.6], [2.64, 2.68, 16.48], [5.28, 0.0, 16.4], [5.28, 2.52, 18.38], [2.64, 0.02, 18.31], [5.28, -0.04, 20.86], [2.64, 2.67, 19.9], [2.64, 5.28, 7.11], [5.28, 7.92, 7.11], [2.64, 7.92, 9.08], [0.0, 5.28, 9.05], [0.0, 7.92, 10.92], [2.65, 5.28, 10.92], [0.0, 5.28, 12.74], [2.64, 7.92, 12.74], [2.64, 5.28, 14.6], [0.0, 7.92, 14.6], [2.64, 7.9, 16.51], [5.28, 5.28, 16.48], [5.28, 8.01, 18.43], [2.64, 5.29, 18.32], [5.28, 5.27, 20.49], [2.64, 7.86, 20.05], [2.64, 10.56, 7.11], [5.28, 13.2, 7.11], [2.64, 13.2, 9.08], [0.0, 10.56, 9.05], [0.0, 13.2, 10.92], [2.65, 10.57, 10.92], [0.0, 10.56, 12.74], [2.64, 13.2, 12.74], [2.64, 10.56, 14.6], [0.0, 13.2, 14.6], [2.64, 13.18, 16.42], [5.28, 10.56, 16.44], [0.0, 13.24, 18.29], [2.64, 10.53, 18.35], [5.28, 10.61, 20.75], [2.64, 13.22, 19.7], [5.28, 11.46, 36.2], [3.96, 13.44, 34.94], [1.31, 13.44, 34.94], [2.64, 15.42, 33.68], [5.28, 13.44, 32.42], [3.96, 15.42, 31.16], [1.31, 15.42, 31.16], [2.64, 13.44, 29.9], [5.28, 11.46, 28.64], [3.94, 13.44, 27.45], [1.33, 13.44, 27.45], [2.64, 15.42, 26.18], [5.28, 13.43, 25.08], [3.98, 11.48, 23.72], [1.29, 11.48, 23.72], [2.63, 13.5, 22.39], [5.28, 15.42, 36.2], [3.96, 1.56, 34.94], [1.31, 1.56, 34.94], [2.64, 3.54, 33.68], [5.28, 1.56, 32.42], [3.96, 3.54, 31.16], [1.31, 3.54, 31.16], [2.64, 1.56, 29.9], [5.28, 15.42, 28.64], [3.94, 1.58, 27.43], [1.33, 1.58, 27.43], [2.64, 3.54, 26.06], [5.28, 1.6, 25.03], [3.99, 15.42, 23.79], [1.28, 15.42, 23.79], [2.64, 1.44, 22.37], [5.28, 3.54, 36.2], [3.96, 5.52, 34.94], [1.31, 5.52, 34.94], [2.64, 7.5, 33.68], [5.28, 5.52, 32.42], [3.96, 7.5, 31.16], [1.31, 7.5, 31.16], [2.64, 5.52, 29.9], [5.28, 3.54, 28.64], [3.95, 5.52, 27.38], [1.32, 5.52, 27.38], [2.64, 7.5, 26.04], [5.28, 5.53, 24.95], [3.97, 3.54, 23.58], [1.3, 3.54, 23.58], [2.64, 5.5, 22.16], [5.28, 7.5, 36.2], [3.96, 9.48, 34.94], [1.31, 9.48, 34.94], [2.64, 11.46, 33.68], [5.28, 9.48, 32.42], [3.96, 11.46, 31.16], [1.31, 11.46, 31.16], [2.64, 9.48, 29.9], [5.28, 7.5, 28.64], [3.94, 9.47, 27.41], [1.33, 9.47, 27.41], [2.64, 11.47, 26.14], [5.28, 9.46, 24.99], [3.97, 7.5, 23.55], [1.3, 7.5, 23.55], [2.64, 9.58, 22.31]], "largest_force_eV_per_A": 0.054}, "run_times": ["structure search with the learned potential PET-MAD and D3 (112 atoms): 304 s on 16 vCPUs (AMD EPYC).", "r²SCAN+rVV10 relaxation of a slab in our DFT code, 5 runs (48 to 112 atoms): 48 to 2,623 s each on 16 vCPUs (AMD EPYC, Intel Xeon).", "r²SCAN+rVV10 single point of a slab in our DFT code, 2 runs (112 atoms): 218 to 386 s each on 60 vCPUs (Intel Xeon).", "r²SCAN+rVV10 single point of a slab in our DFT code, 3 runs (48 to 64 atoms): 23 to 62 s each on 16 vCPUs (AMD EPYC).", "r²SCAN+rVV10 single point of a slab in our DFT code, with no result as it stopped with an error, 4 runs: 367 to 490 s each on 16 vCPUs (AMD EPYC)."]}